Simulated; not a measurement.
{"formula": "MgPd5P2", "space_group": "Immm", "property": "orbital make-up of the electronic states", "method": {"name": "r²SCAN, with Löwdin's projections of the states", "program": "our DFT code", "known_error": "In our tests on 61 crystals, our DFT code and VASP agreed within 0.05 eV on a centre and 1 point on a share nine times in ten, but another choice of orbitals often changes a share by 10 to 60% of itself, and typically moves a centre by 0.1 eV, or by 0.3 for an early metal's d and 0.7 for a metal's p."}, "notes": ["Our DFT code projects the states on free atoms' orbitals, made orthogonal by Löwdin's method, and our own script averages over energy, so counts and shares are approximate.", "A shell's centre is the mean energy of the middle 80% of its filled states, over all its element's atoms, and its marks are the means around their 10% and 90% points. Its count includes its share of the bonds, so a formally empty shell has one too.", "Energies are from the Fermi level, and states are counted down to −12 eV, or −17 for P 3p. A shell may have gaps between its marks, so its centre is a mean and needn't be a level. Weight in a distant band can pull a mark far out, and the centre too.", "Densities of states are of both spins, and are converged to about 5%, except beside narrow peaks and in dips. Those at the Fermi level are averaged over about 0.1 eV, so beside a steep edge they take in its tail.", "The rest of the states lies in shells that aren't named, such as most elements' outer s, or in no orbital, as between the atoms. Most metals' empty p shells aren't projected on, so their neighbours' counts and shares take in part of that weight."], "values": {"filled_shells": {"Pd 4d": {"electrons_per_atom": 9.2, "centre_eV": -3.56, "lower_mark_eV": -5.7, "upper_mark_eV": -1.7}, "P 3p": {"electrons_per_atom": 3.5, "centre_eV": -5.12, "lower_mark_eV": -7.0, "upper_mark_eV": -0.7}}, "states_at_the_fermi_level_per_eV_per_atom": 0.37, "mean_states_per_eV_per_atom_in_ranges_from_the_fermi_level": {"−1.5 to 0 eV": 0.41, "−0.3 to 0 eV": 0.35, "0 to 0.3 eV": 0.38, "0 to 1.5 eV": 0.37}, "shares_at_the_fermi_level_percent": {"Pd 4d": 43, "P 3p": 33, "the rest": 24}, "states_at_the_fermi_level_per_eV_per_atom_of_its_element": {"Pd 4d": 0.26, "P 3p": 0.49}}, "structure": {"cell": {"a": 3.774, "b": 5.968, "c": 11.204}, "sites": [["Mg", "2a", 0, 0, 0], ["Pd", "2d", 0.5, 0, 0.5], ["Pd", "8l", 0, 0.2468, 0.3574], ["P", "4j", 0.5, 0, 0.2954]], "relaxed_in": "r²SCAN", "starting_structure": "a calculated one from the Alexandria database"}, "ground_state": {"method": "r²SCAN", "program": "our DFT code", "energy_above_hull_meV_per_atom": 89, "magnetic_order": "none"}, "notes_on_the_results": {"notes": ["Within 1.5 eV of the Fermi level the density of states, per eV and atom and averaged over about 0.1 eV, is highest (0.54) at −0.85 eV. It stays above half of that from −1.13 to +1.43 eV. Within 1.5 eV of the Fermi level it is lowest (0.21) at −1.20 eV."]}, "run_times": {"this_property": ["Our DFT code, r²SCAN single point with density of states (8 atoms, 10×10×10 k-mesh, 18×18×18 k-mesh for the density of states): 27 s on 16 vCPUs (AMD EPYC)."]}}